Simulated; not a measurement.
{"reaction": "[BH2Me]2 → 2 BH2Me", "what": "Splitting the dimer of methylborane, in the gas", "ligands": {"Me": "methyl"}, "about": "Each species is calculated as one uncharged molecule in vacuum, in its lowest form found, whatever its form in a real solid, liquid or vapour. Molecules are chosen to fill series, and some have never been made.", "series": ["Splitting the dimer of MH2Me, in the gas", "Splitting the dimer of BH2Z, in the gas"], "method": {"program": "The DFT code, in Gaussian basis sets, with all electrons and scalar relativity (X2C).", "structures": "Shapes, conformers and spins were searched with the learned potential OrbMol-v2. The lowest few of each spin were then relaxed in PBE0-D3(BJ), which also gave the harmonic vibrations. That used x2c-TZVPPall on C and H, and the energies' basis on other atoms.", "energies": "Single points on those structures, each with a search for lower electronic states, in x2c-TZVPPall (quadruple zeta from K on) with added diffuse functions, and with no counterpoise correction. Open shells are unrestricted, and so is a singlet where that lowers it. Each species has the spin that is lowest in ωB97M-V, which is the main method. ωB97M(2) is a double hybrid.", "CCSD(T)": "On restricted Hartree–Fock orbitals, in x2c-TZVPPall, plus MP2's change on going to x2c-QZVPPall with added diffuse functions. Hf to Hg instead have cc-pwCVTZ-PP and cc-pwCVQZ-PP, with core potentials. The valence is correlated, with any shells just under it, and the rest is frozen. It isn't extrapolated to a complete basis.", "thermal_terms": "An ideal gas at 1 bar, of rigid rotors with PBE0-D3(BJ)'s unscaled harmonic vibrations. The entropy of modes under about 100 cm⁻¹ is damped by Grimme's formula. Only one conformer counts, so entropies and free energies of floppy molecules are rough. All the methods share these terms, and the spin–orbit shift.", "charges_and_bond_orders": "Intrinsic charges and spin populations come from the DFT code's own form of intrinsic atomic orbitals, and bond orders are Wiberg–Mayer indices in similar orbitals.", "spin_orbit_coupling": "Only degenerate radicals' first-order lowering is counted, from their PBE0 orbitals, or for a free atom from the DFT code's built-in PBE atom."}, "check_against_measurements": "This reaction counts as unchecked, as the check had too few cases like it. On 20 measured enthalpies of splitting dimers (halides of Li, Na, K, Al, Ga, In, Sn and Fe, and Al2Me6), ωB97M-V is off by a mean of 5 kJ/mol (3.1%), and passes the marks that were set beforehand.", "check_of_the_search": "Of 139 random reactions that were searched again, with 2.5 times the effort and other random starts, 0 of 263 species and 2 of 32 saddles came out over 4 kJ/mol lower. The largest fall in a barrier was 41 kJ/mol (13%). The reaction enthalpies moved by a mean of 0.1 kJ/mol (0.04%). That leaves out 1 whose repeat hadn't ended.", "products_less_reactants": {"enthalpy_at_298_K_kJ_per_mol": {"ωB97M-V": 130.9, "PBE0-D3(BJ)": 154.1, "r²SCAN-D4": 147.5, "ωB97M(2)": 134.8, "CCSD(T)": 132.4}, "agreement": "The 5 values agree on its sign. They span 23 kJ/mol, or 18% of ωB97M-V's.", "its_parts_kJ_per_mol": {"ωB97M-V electronic energy": 149.9, "spin–orbit shift": 0.0, "PBE0-D3(BJ) zero-point energy": -25.2, "heating to 298 K": 6.1}, "PBE0-D3(BJ)_entropy_at_298_K_J_per_mol_K": 185, "ωB97M-V_Gibbs_energy_at_1_bar_kJ_per_mol": {"298 K": 76, "500 K": 38, "700 K": 0}, "D3(BJ)_dispersion's_part_of_PBE0's_value_kJ_per_mol": 7.8}, "ceilings_on_the_rate": {"method": "A rough ceiling, as no path was searched: the equilibrium constant, times the rate at which the two products would rejoin if every collision of hard spheres 5 Å across did so, and at most kT/h. A barrier to rejoining, a change of spin or the need to line up makes the real rate lower, perhaps by powers of ten. It's the forward rate alone, in the high-pressure limit, so a small molecule at a reactor's pressure can be far slower, and a surface far faster. The rates aren't checked against measurements, and an error of 10 kJ/mol changes one 8-fold at 300 °C. The methods share their entropies, whose error can be tenfold too, and isn't in the spread.", "200 °C": {"log10_of_the_rate_per_s": {"ωB97M-V": 5.0, "PBE0-D3(BJ)": 2.4, "r²SCAN-D4": 3.2, "ωB97M(2)": 4.6, "CCSD(T)": 4.8}, "spread_across_methods_in_powers_of_ten": 2.6, "in_ωB97M-V": {"set_by": "the products' parting", "ΔH_kJ_per_mol": 132, "log10_of_the_prefactor_of_exp(−ΔH/RT)_per_s": 19.5}}, "300 °C": {"log10_of_the_rate_per_s": {"ωB97M-V": 7.5, "PBE0-D3(BJ)": 5.4, "r²SCAN-D4": 6.0, "ωB97M(2)": 7.1, "CCSD(T)": 7.4}, "spread_across_methods_in_powers_of_ten": 2.1, "in_ωB97M-V": {"set_by": "the products' parting", "ΔH_kJ_per_mol": 132, "log10_of_the_prefactor_of_exp(−ΔH/RT)_per_s": 19.5}}, "400 °C": {"log10_of_the_rate_per_s": {"ωB97M-V": 9.2, "PBE0-D3(BJ)": 7.4, "r²SCAN-D4": 8.0, "ωB97M(2)": 8.9, "CCSD(T)": 9.1}, "spread_across_methods_in_powers_of_ten": 1.8, "in_ωB97M-V": {"set_by": "the products' parting", "ΔH_kJ_per_mol": 131, "log10_of_the_prefactor_of_exp(−ΔH/RT)_per_s": 19.4}}}, "species": [{"species": "[BH2Me]2", "name": "methylborane dimer", "formula": "C2H10B2", "spin": "singlet", "starts_relaxed": {"by the learned potential": 64, "by DFT, until clearly higher": 2}, "in_PBE0-D3(BJ)": {"bonds_to_the_centre": [{"ligand": "H", "count": 2, "distances_Å": {"B–H": 1.197}, "bond_order": 0.96, "relaxed_force_constant_N_per_m": 368, "ligand's_intrinsic_charge_e": 0.03}, {"ligand": "H", "count": 2, "binds": "bridging", "distances_Å": {"B–H": [1.319, 1.319]}, "sum_of_those_bonds'_orders": 0.92, "ligand's_intrinsic_charge_e": 0.17}, {"ligand": "Me", "count": 2, "distances_Å": {"B–C": 1.573}, "bond_order": 1.04, "relaxed_force_constant_N_per_m": 370, "ligand's_intrinsic_charge_e": -0.11}], "angles_degrees": {"C–B–H": [111, 122], "H–B–H": [96, 107]}, "distance_between_the_centres_Å": 1.772, "bond_order_between_the_centres": 0.68, "centre's_charge_e": {"intrinsic": -0.08, "Bader": 1.86}, "dipole_moment_D": 0.0, "highest_filled_level_eV": -8.84, "orbital_gap_eV": 8.55, "zero_point_energy_kJ_per_mol": 317.0, "entropy_at_298_K_J_per_mol_K": 309, "strongest_harmonic_infrared_bands_[cm⁻¹,km/mol]": [[910, 34], [1127, 137], [1336, 58], [1724, 671], [2606, 196]], "atoms_Å": "B 0.000 0.000 0.000; H -0.585 1.040 -0.092; H 0.825 0.114 1.023; C -0.765 -1.375 0.030; H -0.107 -2.241 0.117; H -1.470 -1.400 0.866; H -1.366 -1.496 -0.876; B 1.765 0.120 0.099; H 2.349 -0.921 0.191; H 0.941 0.007 -0.924; C 2.531 1.494 0.069; H 1.873 2.360 -0.018; H 3.236 1.519 -0.767; H 3.132 1.615 0.975"}}, {"species": "BH2Me", "name": "methylborane", "formula": "CH5B", "spin": "singlet", "starts_relaxed": {"by the learned potential": 24, "by DFT, until clearly higher": 3}, "in_PBE0-D3(BJ)": {"bonds_to_the_centre": [{"ligand": "H", "count": 2, "distances_Å": {"B–H": 1.198}, "bond_order": 0.98, "relaxed_force_constant_N_per_m": 368, "ligand's_intrinsic_charge_e": 0.01}, {"ligand": "Me", "count": 1, "distances_Å": {"B–C": 1.548}, "bond_order": 1.09, "relaxed_force_constant_N_per_m": 391, "ligand's_intrinsic_charge_e": -0.11}], "angles_degrees": {"C–B–H": [121], "H–B–H": [118]}, "centre's_charge_e": {"intrinsic": 0.08, "Bader": 1.94}, "dipole_moment_D": 0.7, "highest_filled_level_eV": -8.99, "orbital_gap_eV": 7.75, "zero_point_energy_kJ_per_mol": 145.9, "entropy_at_298_K_J_per_mol_K": 247, "strongest_harmonic_infrared_bands_[cm⁻¹,km/mol]": [[1060, 19], [1080, 58], [1317, 77], [2568, 110], [2642, 150]], "atoms_Å": "B 0.000 0.000 0.000; H -0.624 1.017 -0.105; H 0.833 -0.065 0.858; C -0.322 -1.224 -0.891; H 0.494 -1.937 -1.015; H -1.101 -1.757 -0.319; H -0.774 -0.989 -1.856"}}], "notes_on_the_results": {"remarks": ["The dimer is bridged by 2 H."]}, "run_times": ["search over shapes, conformers and spins, with the learned potential OrbMol-v2, 2 runs (7 to 14 atoms): 15 to 104 s each on 4 vCPUs (AMD EPYC).", "PBE0-D3(BJ) relaxations and vibrations, in the DFT code, 2 runs (7 to 14 atoms): 18 to 25 s each on 4 vCPUs (AMD EPYC).", "single points in four functionals, with PBE0's charges and bond orders, in the DFT code, 2 runs (7 to 14 atoms): 21 to 45 s each on 4 vCPUs (AMD EPYC).", "CCSD(T) in a triple-zeta basis, and MP2 in a quadruple-zeta one, in the DFT code (14 atoms): 24 s on 16 vCPUs (AMD EPYC).", "CCSD(T) in a triple-zeta basis, and MP2 in a quadruple-zeta one, in the DFT code (7 atoms): 7 s on 4 vCPUs (AMD EPYC)."]}